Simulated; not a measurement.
{"formula": "C3H6KO7P", "space_group": "P2_12_12_1", "property": "electric field gradients and quadrupole couplings", "method": {"name": "r²SCAN+rVV10", "program": "dft", "known_error": "In our tests on 74 crystals, 83 quadrupole couplings of various elements lay typically 10% from the measured ones, and within 25% four times in five, though small ones can be far off."}, "notes": ["The gradients are for atoms at rest. Vzz is the tensor's principal value of largest size. A coupling is the size of eQVzz/h, for the isotope's tabulated quadrupole moment Q (Stone, IAEA, INDC(NDS)-0833, 2021). A site's number counts its element's sites in the structure's order.", "Our tests had no ²H. Where water or a CH₃, NH₃ or NH₄ group turns, a measured coupling is an average, and can be far smaller.", "The remaining notes are on the crystal's structure and ground state.", "The gap in r²SCAN+rVV10 is typically 20 to 30% too narrow, by our tests."], "caution": "Some of these results are doubtful; see the notes after them.", "values": {"sites": {"K": {"Vzz_1e21_V_per_m2": -2.09, "asymmetry": 0.52, "Vzz_axis": "at 55° to its shortest bond (to O)", "isotope": "39K", "quadrupole_coupling_size_MHz": 3.05, "highest_NQR_line_MHz": 1.59}, "H1": {"Vzz_1e21_V_per_m2": 2.16, "asymmetry": 0.15, "isotope": "2H", "quadrupole_coupling_size_MHz": 0.149, "highest_NQR_line_MHz": 0.118}, "H2": {"Vzz_1e21_V_per_m2": 2.68, "asymmetry": 0.09, "isotope": "2H", "quadrupole_coupling_size_MHz": 0.185, "highest_NQR_line_MHz": 0.143}, "H3": {"Vzz_1e21_V_per_m2": 2.97, "asymmetry": 0.18, "isotope": "2H", "quadrupole_coupling_size_MHz": 0.205, "highest_NQR_line_MHz": 0.163}, "H4": {"Vzz_1e21_V_per_m2": 2.2, "asymmetry": 0.15, "isotope": "2H", "quadrupole_coupling_size_MHz": 0.152, "highest_NQR_line_MHz": 0.12}, "H5": {"Vzz_1e21_V_per_m2": 2.59, "asymmetry": 0.05, "isotope": "2H", "quadrupole_coupling_size_MHz": 0.179, "highest_NQR_line_MHz": 0.137}, "H6": {"Vzz_1e21_V_per_m2": 2.64, "asymmetry": 0.07, "isotope": "2H", "quadrupole_coupling_size_MHz": 0.182, "highest_NQR_line_MHz": 0.14}, "C1": {"Vzz_1e21_V_per_m2": 4.01, "asymmetry": 0.84}, "C2": {"Vzz_1e21_V_per_m2": 3.04, "asymmetry": 0.38}, "C3": {"Vzz_1e21_V_per_m2": 4.88, "asymmetry": 0.29}, "P": {"Vzz_1e21_V_per_m2": 4.79, "asymmetry": 1.0}, "O1": {"Vzz_1e21_V_per_m2": 8.37, "asymmetry": 0.17, "isotope": "17O", "quadrupole_coupling_size_MHz": 5.18, "highest_NQR_line_MHz": 1.55}, "O2": {"Vzz_1e21_V_per_m2": -14.2, "asymmetry": 0.13, "isotope": "17O", "quadrupole_coupling_size_MHz": 8.8, "highest_NQR_line_MHz": 2.63}, "O3": {"Vzz_1e21_V_per_m2": 16.2, "asymmetry": 0.99, "isotope": "17O", "quadrupole_coupling_size_MHz": 10.1, "highest_NQR_line_MHz": 2.66}, "O4": {"Vzz_1e21_V_per_m2": 7.76, "asymmetry": 0.35, "isotope": "17O", "quadrupole_coupling_size_MHz": 4.8, "highest_NQR_line_MHz": 1.41}, "O5": {"Vzz_1e21_V_per_m2": 12.0, "asymmetry": 0.13, "isotope": "17O", "quadrupole_coupling_size_MHz": 7.45, "highest_NQR_line_MHz": 2.23}, "O6": {"Vzz_1e21_V_per_m2": 15.8, "asymmetry": 0.64, "isotope": "17O", "quadrupole_coupling_size_MHz": 9.75, "highest_NQR_line_MHz": 2.74}, "O7": {"Vzz_1e21_V_per_m2": 10.8, "asymmetry": 0.83, "isotope": "17O", "quadrupole_coupling_size_MHz": 6.71, "highest_NQR_line_MHz": 1.82}}}, "structure": {"cell": {"a": 7.17, "b": 7.425, "c": 14.395}, "sites": [["K", "4a", 0.1004, 0.0029, 0.1837], ["H", "4a", 0.0652, 0.7125, 0.7018], ["H", "4a", 0.06, 0.5209, 0.9875], ["H", "4a", 0.1033, 0.0937, 0.3818], ["H", "4a", 0.1303, 0.7781, 0.5533], ["H", "4a", 0.1449, 0.8371, 0.9648], ["H", "4a", 0.2148, 0.4306, 0.5349], ["C", "4a", 0.0755, 0.7171, 0.8355], ["C", "4a", 0.2061, 0.7348, 0.9189], ["C", "4a", 0.2032, 0.5583, 0.9713], ["P", "4a", 0.2345, 0.2185, 0.9177], ["O", "4a", 0.0308, 0.1911, 0.8938], ["O", "4a", 0.0903, 0.1865, 0.6544], ["O", "4a", 0.1082, 0.2243, 0.395], ["O", "4a", 0.1266, 0.8753, 0.3573], ["O", "4a", 0.1581, 0.7332, 0.7542], ["O", "4a", 0.2114, 0.5733, 0.411], ["O", "4a", 0.2471, 0.831, 0.5238]], "relaxed_in": "r²SCAN+rVV10", "starting_structure": "a measured one from the Crystallography Open Database"}, "ground_state": {"method": "r²SCAN+rVV10", "program": "dft", "energy_above_hull_meV_per_atom": 125, "magnetic_order": "none"}, "notes_on_the_results": {"notes": ["Where the asymmetry is near 1, Vzz's sign and axis say little."]}, "run_times": {"this_property": ["r²SCAN+rVV10 single point with electric field gradients (72 atoms, 48 k-points): 40 s on 16 vCPUs (AMD EPYC)."]}}